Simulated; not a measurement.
{"formula": "CuFe2S3", "space_group": "Pnma", "property": "the elastic constants, and the bulk, shear and Young's moduli", "method": {"name": "small strains, starting from the crystal as relaxed in PBE", "program": "our DFT code", "run_in": "PBE", "as_run": ["Our DFT code strained the relaxed crystal, in PBE."], "in_general": "The cell is strained slightly along each independent direction, its atoms are relaxed, and the elastic constants are read from the stresses, in the ground state's own method and magnetic order. The moduli are Hill's means for a dense polycrystal at 0 K. They say how a perfect crystal gives at first, and nothing of when it yields or breaks. Our DFT code, VASP or ABINIT gives the forces and stresses, and our own scripts fit the constants to them. Outside our DFT code they also relax the atoms, and they correct VASP's stress for its cutoff."}, "notes": ["Our DFT code strained the relaxed crystal, in PBE."], "values": {"bulk_modulus_in_GPa": 65, "shear_modulus_in_GPa": 23, "Young's_modulus_in_GPa": 61}, "structure": {"cell": {"a": 6.25, "b": 10.941, "c": 6.338}, "sites": [["Cu", "4c", 0.1211, 0.25, 0.0765], ["Fe", "8d", 0.1319, 0.0852, 0.5801], ["S", "4c", 0.2556, 0.25, 0.4119], ["S", "8d", 0.229, 0.5842, 0.4024]], "relaxed_in": "PBE", "starting_structure": "a measured one from the Crystallography Open Database"}, "notes_on_the_results": {"notes": ["Elastic constants in GPa (atoms relaxed under strains of about 1%, x along a and y in the plane of a and b): C₁₁ = 109, C₁₂ = 48.4, C₁₃ = 44.6, C₂₂ = 95.1, C₂₃ = 48.1, C₃₃ = 95.7, C₄₄ = 25.1, C₅₅ = 20.8, C₆₆ = 17.5.", "A polycrystal, by Hill's mean: bulk modulus 64.6 GPa, shear modulus 22.9 GPa, Young's modulus 61.5 GPa, Poisson's ratio 0.34."]}, "run_times": {"this_calculation": ["Our DFT code, PBE relaxation in a fixed cell for the elastic constants, 7 runs (24 atoms, 486 k-points, spin-polarised): from 3.7 min (1 step) to 73 min (4 steps) on 16 vCPUs, summing to 3.3 h."]}}